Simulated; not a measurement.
{"reaction": "AlMe2(NEtMe) → AlHMe2 + MeN=CHMe", "what": "β-Hydride elimination from NEtMe in (ethylmethylamido)dimethylaluminium, in the gas", "ligands": {"Me": "methyl", "NEtMe": "ethylmethylamido"}, "about": "Each species is calculated as one uncharged molecule in vacuum, in its lowest form found, whatever its form in a real solid, liquid or vapour. Molecules are chosen to fill series, and some have never been made.", "series": ["β-Hydride elimination from NEtMe in MMe2(NEtMe), in the gas", "β-Hydride elimination from X in AlMe2X, in the gas", "β-Hydride elimination from NEtMe in Al(NEtMe)Z2, in the gas"], "method": {"program": "The DFT code, in Gaussian basis sets, with all electrons and scalar relativity (X2C).", "structures": "Shapes, conformers and spins were searched with the learned potential OrbMol-v2. The lowest few of each spin were then relaxed in PBE0-D3(BJ), which also gave the harmonic vibrations. That used x2c-TZVPPall on C and H, and the energies' basis on other atoms.", "energies": "Single points on those structures, each with a search for lower electronic states, in x2c-TZVPPall (quadruple zeta from K on) with added diffuse functions, and with no counterpoise correction. Open shells are unrestricted, and so is a singlet where that lowers it. Each species has the spin that is lowest in ωB97M-V, which is the main method. ωB97M(2) is a double hybrid.", "CCSD(T)": "On restricted Hartree–Fock orbitals, in x2c-TZVPPall, plus MP2's change on going to x2c-QZVPPall with added diffuse functions. Hf to Hg instead have cc-pwCVTZ-PP and cc-pwCVQZ-PP, with core potentials. The valence is correlated, with any shells just under it, and the rest is frozen. It isn't extrapolated to a complete basis.", "thermal_terms": "An ideal gas at 1 bar, of rigid rotors with PBE0-D3(BJ)'s unscaled harmonic vibrations. The entropy of modes under about 100 cm⁻¹ is damped by Grimme's formula. Only one conformer counts, so entropies and free energies of floppy molecules are rough. All the methods share these terms, and the spin–orbit shift.", "charges_and_bond_orders": "Intrinsic charges and spin populations come from the DFT code's own form of intrinsic atomic orbitals, and bond orders are Wiberg–Mayer indices in similar orbitals.", "spin_orbit_coupling": "Only degenerate radicals' first-order lowering is counted, from their PBE0 orbitals, or for a free atom from the DFT code's built-in PBE atom."}, "check_against_measurements": "This kind of step is unchecked, as the check had no such case. On 16 measured enthalpies of reductive elimination (of H2, CH4, SiH4 or a halogen, mostly from groups 13 and 14), ωB97M-V is off by a mean of 11 kJ/mol (3.7%), and passes the marks that were set beforehand.", "check_of_the_search": "Of 139 random reactions that were searched again, with 2.5 times the effort and other random starts, 0 of 263 species and 2 of 32 saddles came out over 4 kJ/mol lower. The largest fall in a barrier was 41 kJ/mol (13%). The reaction enthalpies moved by a mean of 0.1 kJ/mol (0.04%). That leaves out 1 whose repeat hadn't ended.", "products_less_reactants": {"enthalpy_at_298_K_kJ_per_mol": {"ωB97M-V": 167.5, "PBE0-D3(BJ)": 173.2, "r²SCAN-D4": 169.2, "ωB97M(2)": 167.5, "CCSD(T)": 167.9}, "agreement": "The 5 values agree on its sign. They span 6 kJ/mol, or 3% of ωB97M-V's.", "its_parts_kJ_per_mol": {"ωB97M-V electronic energy": 188.1, "spin–orbit shift": 0.0, "PBE0-D3(BJ) zero-point energy": -22.8, "heating to 298 K": 2.1}, "PBE0-D3(BJ)_entropy_at_298_K_J_per_mol_K": 169, "ωB97M-V_Gibbs_energy_at_1_bar_kJ_per_mol": {"298 K": 117, "500 K": 81, "700 K": 45}, "D3(BJ)_dispersion's_part_of_PBE0's_value_kJ_per_mol": 13.8}, "barrier": {"path": "One step, in the reactant's spin, in which a hydrogen moves from the ligand's β carbon to the centre, through a four-membered ring. No other mechanism was searched, and one may be faster.", "search": "It's the lowest found in 16 tries with the learned potential OrbMol-v2, refined in PBE0-D3(BJ). Only the potential's own saddle, which lies close by, was followed downhill to both sides.", "check_against_measurements": "This reaction counts as unchecked, as the check had too few cases like it. A check on 9 measured activation energies (of β-hydride elimination from alkyls of B, Al and Ga, and of the decay of SiH4, Si2H6 and GeH4) missed its marks, as only 5 gave a saddle in PBE0. With ωB97M-V added for such saddles, 9 of the same cases give one, and ωB97M-V is off by a mean of 10 kJ/mol (6.3%), and most on Si2H6, whose saddle lies under its products. Its changes between like molecules are 83% off, and too few are clear for a verdict.", "notes": ["In enthalpy the saddle lies below the separate products, so parting those takes more than this barrier."], "from_the_separate_reactants_to_the_saddle_without_tunnelling": {"enthalpy_at_298_K_kJ_per_mol": {"ωB97M-V": 145.8, "PBE0-D3(BJ)": 138.2, "r²SCAN-D4": 126.3, "ωB97M(2)": 149.5, "CCSD(T)": 149.2}, "agreement": "The 5 values agree on its sign. They span 23 kJ/mol, or 16% of ωB97M-V's.", "its_parts_kJ_per_mol": {"ωB97M-V electronic energy": 161.3, "spin–orbit shift": 0.0, "PBE0-D3(BJ) zero-point energy": -13.8, "heating to 298 K": -1.7}, "PBE0-D3(BJ)_entropy_at_298_K_J_per_mol_K": -14, "ωB97M-V_Gibbs_energy_at_1_bar_kJ_per_mol": {"298 K": 150, "500 K": 151, "700 K": 152}, "D3(BJ)_dispersion's_part_of_PBE0's_value_kJ_per_mol": -2.0}, "saddle_in_PBE0-D3(BJ)": {"imaginary_wavenumber_cm⁻¹": 542, "breaking": [{"bond": "C–H", "length_Å": 1.78, "order": 0.25}, {"bond": "Al–N", "length_Å": 1.977, "order": 0.46}], "forming": [{"bond": "Al–H", "length_Å": 1.717, "order": 0.51}], "moving_hydrogen's_intrinsic_charge_e": -0.21, "centre's_intrinsic_charge_e": 1.02, "atoms_Å": "Al 0.000 0.000 0.000; C 0.481 1.300 -1.389; H -0.184 2.169 -1.362; H 1.498 1.668 -1.224; H 0.446 0.886 -2.398; C 0.247 0.279 1.922; H -0.277 1.181 2.253; H -0.133 -0.552 2.522; H 1.302 0.407 2.179; C -1.292 -3.032 -1.314; C -1.193 -1.918 -0.328; N -1.781 -0.735 -0.443; C -2.350 -0.390 -1.733; H -2.296 -3.464 -1.242; H -0.566 -3.811 -1.087; H -1.145 -2.691 -2.337; H -0.976 -2.221 0.695; H 0.544 -1.558 -0.474; H -3.186 -1.050 -1.980; H -1.628 -0.438 -2.557; H -2.729 0.630 -1.686"}}, "rates": {"method": "Transition-state theory for this one path, with no tunnelling or recrossing. It's capped where the step or its reverse would outrun the collisions of hard spheres 5 Å across. It's the forward rate alone, in the high-pressure limit, so a small molecule at a reactor's pressure can be far slower, and a surface far faster. The rates aren't checked against measurements, and an error of 10 kJ/mol changes one 8-fold at 300 °C. The methods share their entropies, whose error can be tenfold too, and isn't in the spread.", "200 °C": {"log10_of_the_rate_per_s": {"ωB97M-V": -3.7, "PBE0-D3(BJ)": -2.8, "r²SCAN-D4": -1.5, "ωB97M(2)": -4.1, "CCSD(T)": -4.1}, "spread_across_methods_in_powers_of_ten": 2.6, "in_ωB97M-V": {"set_by": "the saddle", "ΔH_kJ_per_mol": 146, "log10_of_the_prefactor_of_exp(−ΔH/RT)_per_s": 12.4}}, "300 °C": {"log10_of_the_rate_per_s": {"ωB97M-V": -0.7, "PBE0-D3(BJ)": 0.0, "r²SCAN-D4": 1.1, "ωB97M(2)": -1.1, "CCSD(T)": -1.0}, "spread_across_methods_in_powers_of_ten": 2.1, "in_ωB97M-V": {"set_by": "the saddle", "ΔH_kJ_per_mol": 145, "log10_of_the_prefactor_of_exp(−ΔH/RT)_per_s": 12.5}}, "400 °C": {"log10_of_the_rate_per_s": {"ωB97M-V": 1.4, "PBE0-D3(BJ)": 2.0, "r²SCAN-D4": 2.9, "ωB97M(2)": 1.1, "CCSD(T)": 1.1}, "spread_across_methods_in_powers_of_ten": 1.8, "in_ωB97M-V": {"set_by": "the saddle", "ΔH_kJ_per_mol": 145, "log10_of_the_prefactor_of_exp(−ΔH/RT)_per_s": 12.7}}}, "species": [{"species": "AlMe2(NEtMe)", "name": "(ethylmethylamido)dimethylaluminium", "formula": "C5H14AlN", "spin": "singlet", "starts_relaxed": {"by the learned potential": 32, "by DFT, until clearly higher": 2}, "in_PBE0-D3(BJ)": {"bonds_to_the_centre": [{"ligand": "Me", "count": 2, "distances_Å": {"Al–C": 1.956}, "bond_order": 0.83, "relaxed_force_constant_N_per_m": 228, "ligand's_intrinsic_charge_e": -0.38}, {"ligand": "NEtMe", "count": 1, "distances_Å": {"Al–N": 1.781}, "bond_order": 0.93, "relaxed_force_constant_N_per_m": 370, "ligand's_intrinsic_charge_e": -0.37}], "angles_degrees": {"C–Al–C": [125], "C–Al–N": [117]}, "centre's_charge_e": {"intrinsic": 1.14, "Bader": 2.33}, "dipole_moment_D": 0.22, "highest_filled_level_eV": -6.13, "orbital_gap_eV": 5.76, "zero_point_energy_kJ_per_mol": 477.3, "entropy_at_298_K_J_per_mol_K": 441, "strongest_harmonic_infrared_bands_[cm⁻¹,km/mol]": [[711, 108], [751, 131], [1224, 140], [2982, 104], [3123, 99]], "atoms_Å": "Al 0.000 0.000 0.000; C -0.239 1.826 -0.660; H -1.284 2.029 -0.914; H 0.071 2.573 0.075; H 0.343 2.002 -1.569; C 0.817 -0.480 1.712; H 1.032 0.398 2.325; H 0.170 -1.141 2.297; H 1.760 -1.015 1.567; C -1.753 -3.413 -0.362; C -0.433 -2.726 -0.682; N -0.557 -1.330 -1.045; C -1.167 -1.123 -2.337; H -2.253 -2.911 0.469; H -1.587 -4.456 -0.082; H -2.431 -3.405 -1.217; H 0.223 -2.803 0.190; H 0.069 -3.274 -1.494; H -2.211 -1.459 -2.376; H -0.623 -1.660 -3.127; H -1.160 -0.062 -2.595"}}, {"species": "AlHMe2", "name": "hydridodimethylaluminium (DMAH)", "formula": "C2H7Al", "spin": "singlet", "starts_relaxed": {"by the learned potential": 16, "by DFT, until clearly higher": 1}, "in_PBE0-D3(BJ)": {"bonds_to_the_centre": [{"ligand": "H", "count": 1, "distances_Å": {"Al–H": 1.593}, "bond_order": 0.9, "relaxed_force_constant_N_per_m": 203, "ligand's_intrinsic_charge_e": -0.25}, {"ligand": "Me", "count": 2, "distances_Å": {"Al–C": 1.953}, "bond_order": 0.84, "relaxed_force_constant_N_per_m": 229, "ligand's_intrinsic_charge_e": -0.39}], "angles_degrees": {"C–Al–C": [121], "C–Al–H": [119, 120]}, "centre's_charge_e": {"intrinsic": 1.03, "Bader": 2.27}, "dipole_moment_D": 0.67, "highest_filled_level_eV": -7.76, "orbital_gap_eV": 6.87, "zero_point_energy_kJ_per_mol": 201.6, "entropy_at_298_K_J_per_mol_K": 316, "strongest_harmonic_infrared_bands_[cm⁻¹,km/mol]": [[710, 130], [740, 80], [776, 264], [1216, 54], [1884, 245]], "atoms_Å": "Al 0.000 0.000 0.000; H -1.112 -0.915 -0.681; C -0.494 1.126 1.518; H -1.527 1.475 1.458; H 0.158 1.996 1.629; H -0.413 0.551 2.447; C 1.837 -0.031 -0.665; H 2.546 -0.225 0.146; H 2.001 -0.779 -1.443; H 2.112 0.944 -1.080"}}, {"species": "MeN=CHMe", "name": "N-methylethanimine", "formula": "C3H7N", "smiles": "CC=NC", "spin": "singlet"}], "run_times": ["search over shapes, conformers and spins, with the learned potential OrbMol-v2, 3 runs (10 to 21 atoms): 14 to 209 s each on 4 vCPUs (AMD EPYC).", "PBE0-D3(BJ) relaxations and vibrations, in the DFT code (21 atoms): 116 s on 8 vCPUs (AMD EPYC).", "single points in four functionals, with PBE0's charges and bond orders, in the DFT code, 2 runs (21 atoms): 83 to 95 s each on 8 vCPUs (AMD EPYC).", "PBE0-D3(BJ) relaxations and vibrations, in the DFT code, 2 runs (10 to 11 atoms): 15 to 19 s each on 4 vCPUs (AMD EPYC).", "single points in four functionals, with PBE0's charges and bond orders, in the DFT code, 2 runs (10 to 11 atoms): 32 to 34 s each on 4 vCPUs (AMD EPYC).", "CCSD(T) in a triple-zeta basis, and MP2 in a quadruple-zeta one, in the DFT code, 2 runs (21 atoms): 215 to 293 s each on 16 vCPUs (AMD EPYC).", "CCSD(T) in a triple-zeta basis, and MP2 in a quadruple-zeta one, in the DFT code, 2 runs (10 to 11 atoms): 8 to 12 s each on 8 vCPUs (AMD EPYC).", "search for the saddle point, with the learned potential OrbMol-v2 (21 atoms): 258 s on 4 vCPUs (AMD EPYC).", "PBE0-D3(BJ) saddle search and vibrations, in the DFT code (21 atoms): 102 s on 8 vCPUs (AMD EPYC)."]}